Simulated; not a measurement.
{"series": "A molecule breaks one of a surface atom's bonds (the etchant: CF₄; the proton's relay: none; the surface: β-Si₃N₄(0001) with 6.0 F and 6.0 NH per nm²; the site: 1; the atom's end groups at first: F; the kind of bond: one to the solid; the earlier steps' gas: HF)", "what_changes": "the number of earlier steps on that atom", "about": "These values are gathered from the members' own records, and the series may have further members that aren't given here. A pair of members is compared in the methods that have both. The methods disagree on it if two put it in opposite orders, each by more than any stated margin, and it's otherwise too close to tell if one is within that margin. Signs are counted likewise. A percentage is null where the mean size is within the margin. Agreement between methods doesn't show that they're right.", "quantities": [{"quantity": "the barrier from the lowest earlier minimum on the surface to the saddle, in eV", "methods_and_checks": [{"for": ["0, (*N)₂(*NH)SiF, bond to *NH (a back bond)", "2, (*N)SiF₃, bond to *N (a back bond)"], "about": "Plane-wave PAW DFT on slabs in VASP 6.6.1, with no zero-point terms. A learned potential proposed the structures, r²SCAN+rVV10 converged them, and any other method is a single point on those. Where 17 saddles from the same search were set against experiments, mostly for small molecules on silicon and metals, r²SCAN+rVV10's energy from the gas was off by 0.38 eV on average (70% of their mean size), and too low in 16. Against seven measured activation energies of eliminations from silanes, halodisilanes and germanes in the gas, r²SCAN+rVV10 with zero-point terms was off by 0.18 eV on average (8%), and missed our mark on the changes between like reactions (0.28 eV off, or about 100% of their mean size). On those molecules ωB97M-V (7%) and CCSD(T) (5%) met our marks. The highest step of one atom's removal didn't predict the measured activation energies of eight whole etches of Si and SiO₂, and missed our mark. Three of those, all by halogens or their atoms, had a stage for which no path to a stable product was found, and the other five were off by 0.8 eV on average (about 80%). These checks, and any counts of repeated searches, are from calculations in our DFT code, another code. The quickest 26 of 28 steps that were searched afresh in both codes had the same sort of outcome, though in one a search found only a part of the path. Their r²SCAN+rVV10 barriers and other energies differed by a mean 0.018 eV (under 2%), and by at most 0.05 eV but for two reaction energies (0.13 and 0.28 eV), whose searches probably found different products. The other 2 weren't compared. RPBE has no dispersion term, so can put a state that dispersion binds, as it does a large adsorbed molecule, far too high. The methods' agreement is therefore also counted without it. A value “on a cluster” is a hybrid's on the slab, corrected to the named method on a cluster that is cut from it, and so isn't independent of that hybrid's."}, {"for": ["1, (*N)₂SiF₂, bond to *N (a back bond)"], "about": "Plane-wave PAW DFT on slabs in VASP 6.6.1, with no zero-point terms. A learned potential proposed the structures, r²SCAN+rVV10 converged them, and any other method is a single point on those. Where 17 saddles from the same search were set against experiments, mostly for small molecules on silicon and metals, r²SCAN+rVV10's energy from the gas was off by 0.38 eV on average (70% of their mean size), and too low in 16. Against seven measured activation energies of eliminations from silanes, halodisilanes and germanes in the gas, r²SCAN+rVV10 with zero-point terms was off by 0.18 eV on average (8%), and missed our mark on the changes between like reactions (0.28 eV off, or about 100% of their mean size). On those molecules ωB97M-V (7%) and CCSD(T) (5%) met our marks. The highest step of one atom's removal didn't predict the measured activation energies of eight whole etches of Si and SiO₂, and missed our mark. Three of those, all by halogens or their atoms, had a stage for which no path to a stable product was found, and the other five were off by 0.8 eV on average (about 80%). These checks, and any counts of repeated searches, are from calculations in our DFT code, another code. The quickest 26 of 28 steps that were searched afresh in both codes had the same sort of outcome, though in one a search found only a part of the path. Their r²SCAN+rVV10 barriers and other energies differed by a mean 0.018 eV (under 2%), and by at most 0.05 eV but for two reaction energies (0.13 and 0.28 eV), whose searches probably found different products. The other 2 weren't compared. RPBE has no dispersion term, so can put a state that dispersion binds, as it does a large adsorbed molecule, far too high. The methods' agreement is therefore also counted without it."}], "members": [{"member": "0, (*N)₂(*NH)SiF, bond to *NH (a back bond)", "note": "Its own record lists a doubt.", "r²SCAN+rVV10": 4.45, "CCSD(T) on a cluster": 5.17, "HSE06-D3(BJ)": 4.96, "rev-vdW-DF2": 4.21, "RPBE": 4.8, "ωB97M-V on a cluster": 5.01}, {"member": "1, (*N)₂SiF₂, bond to *N (a back bond)", "note": "Its own record lists a doubt.", "r²SCAN+rVV10": 3.19, "HSE06-D3(BJ)": 3.74, "rev-vdW-DF2": 3.04, "RPBE": 3.63}, {"member": "2, (*N)SiF₃, bond to *N (a back bond)", "note": "Its own record lists a doubt.", "r²SCAN+rVV10": 3.84, "HSE06-D3(BJ)": 4.35, "rev-vdW-DF2": 3.66, "RPBE": 4.06}], "agreement": {"margin": 0.03, "all methods but CCSD(T) on a cluster and RPBE and ωB97M-V on a cluster": {"on_each_member's_sign": {"agree": 3, "disagree": 0}, "on_each_pair's_order": {"agree": 3, "disagree": 0}}, "all methods": {"on_each_member's_sign": {"agree": 3, "disagree": 0}, "on_each_pair's_order": {"agree": 3, "disagree": 0}}, "HSE06-D3(BJ) against r²SCAN+rVV10": {"on_each_member's_sign": {"agree": 3, "disagree": 0}, "on_each_pair's_order": {"agree": 3, "disagree": 0}, "mean_difference": 0.523, "mean_absolute_difference_as_percent_of_the_mean_size": 13.7, "mean_absolute_difference_in_changes_between_members_as_percent_of_their_mean_size": 3.2}, "rev-vdW-DF2 against r²SCAN+rVV10": {"on_each_member's_sign": {"agree": 3, "disagree": 0}, "on_each_pair's_order": {"agree": 3, "disagree": 0}, "mean_difference": -0.19, "mean_absolute_difference_as_percent_of_the_mean_size": 5.0, "mean_absolute_difference_in_changes_between_members_as_percent_of_their_mean_size": 7.1}, "RPBE against r²SCAN+rVV10": {"on_each_member's_sign": {"agree": 3, "disagree": 0}, "on_each_pair's_order": {"agree": 3, "disagree": 0}, "mean_difference": 0.337, "mean_absolute_difference_as_percent_of_the_mean_size": 8.8, "mean_absolute_difference_in_changes_between_members_as_percent_of_their_mean_size": 17.5}}}, {"quantity": "the largest rise on the whole way from the reactants to the products, any desorption included, in eV", "methods_and_checks": [{"for": ["0, (*N)₂(*NH)SiF, bond to *NH (a back bond)", "2, (*N)SiF₃, bond to *N (a back bond)"], "about": "Plane-wave PAW DFT on slabs in VASP 6.6.1, with no zero-point terms. A learned potential proposed the structures, r²SCAN+rVV10 converged them, and any other method is a single point on those. Where 17 saddles from the same search were set against experiments, mostly for small molecules on silicon and metals, r²SCAN+rVV10's energy from the gas was off by 0.38 eV on average (70% of their mean size), and too low in 16. Against seven measured activation energies of eliminations from silanes, halodisilanes and germanes in the gas, r²SCAN+rVV10 with zero-point terms was off by 0.18 eV on average (8%), and missed our mark on the changes between like reactions (0.28 eV off, or about 100% of their mean size). On those molecules ωB97M-V (7%) and CCSD(T) (5%) met our marks. The highest step of one atom's removal didn't predict the measured activation energies of eight whole etches of Si and SiO₂, and missed our mark. Three of those, all by halogens or their atoms, had a stage for which no path to a stable product was found, and the other five were off by 0.8 eV on average (about 80%). These checks, and any counts of repeated searches, are from calculations in our DFT code, another code. The quickest 26 of 28 steps that were searched afresh in both codes had the same sort of outcome, though in one a search found only a part of the path. Their r²SCAN+rVV10 barriers and other energies differed by a mean 0.018 eV (under 2%), and by at most 0.05 eV but for two reaction energies (0.13 and 0.28 eV), whose searches probably found different products. The other 2 weren't compared. RPBE has no dispersion term, so can put a state that dispersion binds, as it does a large adsorbed molecule, far too high. The methods' agreement is therefore also counted without it. A value “on a cluster” is a hybrid's on the slab, corrected to the named method on a cluster that is cut from it, and so isn't independent of that hybrid's."}, {"for": ["1, (*N)₂SiF₂, bond to *N (a back bond)"], "about": "Plane-wave PAW DFT on slabs in VASP 6.6.1, with no zero-point terms. A learned potential proposed the structures, r²SCAN+rVV10 converged them, and any other method is a single point on those. Where 17 saddles from the same search were set against experiments, mostly for small molecules on silicon and metals, r²SCAN+rVV10's energy from the gas was off by 0.38 eV on average (70% of their mean size), and too low in 16. Against seven measured activation energies of eliminations from silanes, halodisilanes and germanes in the gas, r²SCAN+rVV10 with zero-point terms was off by 0.18 eV on average (8%), and missed our mark on the changes between like reactions (0.28 eV off, or about 100% of their mean size). On those molecules ωB97M-V (7%) and CCSD(T) (5%) met our marks. The highest step of one atom's removal didn't predict the measured activation energies of eight whole etches of Si and SiO₂, and missed our mark. Three of those, all by halogens or their atoms, had a stage for which no path to a stable product was found, and the other five were off by 0.8 eV on average (about 80%). These checks, and any counts of repeated searches, are from calculations in our DFT code, another code. The quickest 26 of 28 steps that were searched afresh in both codes had the same sort of outcome, though in one a search found only a part of the path. Their r²SCAN+rVV10 barriers and other energies differed by a mean 0.018 eV (under 2%), and by at most 0.05 eV but for two reaction energies (0.13 and 0.28 eV), whose searches probably found different products. The other 2 weren't compared. RPBE has no dispersion term, so can put a state that dispersion binds, as it does a large adsorbed molecule, far too high. The methods' agreement is therefore also counted without it."}], "members": [{"member": "0, (*N)₂(*NH)SiF, bond to *NH (a back bond)", "note": "Its own record lists a doubt.", "r²SCAN+rVV10": 4.45, "CCSD(T) on a cluster": 5.17, "HSE06-D3(BJ)": 4.96, "rev-vdW-DF2": 4.21, "RPBE": 4.99, "ωB97M-V on a cluster": 5.01}, {"member": "1, (*N)₂SiF₂, bond to *N (a back bond)", "note": "Its own record lists a doubt.", "r²SCAN+rVV10": 3.19, "HSE06-D3(BJ)": 3.74, "rev-vdW-DF2": 3.04, "RPBE": 3.81}, {"member": "2, (*N)SiF₃, bond to *N (a back bond)", "note": "Its own record lists a doubt.", "r²SCAN+rVV10": 3.84, "HSE06-D3(BJ)": 4.35, "rev-vdW-DF2": 3.66, "RPBE": 4.24}], "agreement": {"margin": 0.03, "all methods but CCSD(T) on a cluster and RPBE and ωB97M-V on a cluster": {"on_each_member's_sign": {"agree": 3, "disagree": 0}, "on_each_pair's_order": {"agree": 3, "disagree": 0}}, "all methods": {"on_each_member's_sign": {"agree": 3, "disagree": 0}, "on_each_pair's_order": {"agree": 3, "disagree": 0}}, "HSE06-D3(BJ) against r²SCAN+rVV10": {"on_each_member's_sign": {"agree": 3, "disagree": 0}, "on_each_pair's_order": {"agree": 3, "disagree": 0}, "mean_difference": 0.523, "mean_absolute_difference_as_percent_of_the_mean_size": 13.7, "mean_absolute_difference_in_changes_between_members_as_percent_of_their_mean_size": 3.2}, "rev-vdW-DF2 against r²SCAN+rVV10": {"on_each_member's_sign": {"agree": 3, "disagree": 0}, "on_each_pair's_order": {"agree": 3, "disagree": 0}, "mean_difference": -0.19, "mean_absolute_difference_as_percent_of_the_mean_size": 5.0, "mean_absolute_difference_in_changes_between_members_as_percent_of_their_mean_size": 7.1}, "RPBE against r²SCAN+rVV10": {"on_each_member's_sign": {"agree": 3, "disagree": 0}, "on_each_pair's_order": {"agree": 3, "disagree": 0}, "mean_difference": 0.52, "mean_absolute_difference_as_percent_of_the_mean_size": 13.6, "mean_absolute_difference_in_changes_between_members_as_percent_of_their_mean_size": 17.5}}}, {"quantity": "the saddle's energy from the gas, in eV", "methods_and_checks": [{"for": ["0, (*N)₂(*NH)SiF, bond to *NH (a back bond)", "2, (*N)SiF₃, bond to *N (a back bond)"], "about": "Plane-wave PAW DFT on slabs in VASP 6.6.1, with no zero-point terms. A learned potential proposed the structures, r²SCAN+rVV10 converged them, and any other method is a single point on those. Where 17 saddles from the same search were set against experiments, mostly for small molecules on silicon and metals, r²SCAN+rVV10's energy from the gas was off by 0.38 eV on average (70% of their mean size), and too low in 16. Against seven measured activation energies of eliminations from silanes, halodisilanes and germanes in the gas, r²SCAN+rVV10 with zero-point terms was off by 0.18 eV on average (8%), and missed our mark on the changes between like reactions (0.28 eV off, or about 100% of their mean size). On those molecules ωB97M-V (7%) and CCSD(T) (5%) met our marks. The highest step of one atom's removal didn't predict the measured activation energies of eight whole etches of Si and SiO₂, and missed our mark. Three of those, all by halogens or their atoms, had a stage for which no path to a stable product was found, and the other five were off by 0.8 eV on average (about 80%). These checks, and any counts of repeated searches, are from calculations in our DFT code, another code. The quickest 26 of 28 steps that were searched afresh in both codes had the same sort of outcome, though in one a search found only a part of the path. Their r²SCAN+rVV10 barriers and other energies differed by a mean 0.018 eV (under 2%), and by at most 0.05 eV but for two reaction energies (0.13 and 0.28 eV), whose searches probably found different products. The other 2 weren't compared. RPBE has no dispersion term, so can put a state that dispersion binds, as it does a large adsorbed molecule, far too high. The methods' agreement is therefore also counted without it. A value “on a cluster” is a hybrid's on the slab, corrected to the named method on a cluster that is cut from it, and so isn't independent of that hybrid's."}, {"for": ["1, (*N)₂SiF₂, bond to *N (a back bond)"], "about": "Plane-wave PAW DFT on slabs in VASP 6.6.1, with no zero-point terms. A learned potential proposed the structures, r²SCAN+rVV10 converged them, and any other method is a single point on those. Where 17 saddles from the same search were set against experiments, mostly for small molecules on silicon and metals, r²SCAN+rVV10's energy from the gas was off by 0.38 eV on average (70% of their mean size), and too low in 16. Against seven measured activation energies of eliminations from silanes, halodisilanes and germanes in the gas, r²SCAN+rVV10 with zero-point terms was off by 0.18 eV on average (8%), and missed our mark on the changes between like reactions (0.28 eV off, or about 100% of their mean size). On those molecules ωB97M-V (7%) and CCSD(T) (5%) met our marks. The highest step of one atom's removal didn't predict the measured activation energies of eight whole etches of Si and SiO₂, and missed our mark. Three of those, all by halogens or their atoms, had a stage for which no path to a stable product was found, and the other five were off by 0.8 eV on average (about 80%). These checks, and any counts of repeated searches, are from calculations in our DFT code, another code. The quickest 26 of 28 steps that were searched afresh in both codes had the same sort of outcome, though in one a search found only a part of the path. Their r²SCAN+rVV10 barriers and other energies differed by a mean 0.018 eV (under 2%), and by at most 0.05 eV but for two reaction energies (0.13 and 0.28 eV), whose searches probably found different products. The other 2 weren't compared. RPBE has no dispersion term, so can put a state that dispersion binds, as it does a large adsorbed molecule, far too high. The methods' agreement is therefore also counted without it."}], "members": [{"member": "0, (*N)₂(*NH)SiF, bond to *NH (a back bond)", "note": "Its own record lists a doubt.", "r²SCAN+rVV10": 4.17, "CCSD(T) on a cluster": 4.99, "HSE06-D3(BJ)": 4.79, "rev-vdW-DF2": 4.01, "RPBE": 4.99, "ωB97M-V on a cluster": 4.83}, {"member": "1, (*N)₂SiF₂, bond to *N (a back bond)", "note": "Its own record lists a doubt.", "r²SCAN+rVV10": 2.94, "HSE06-D3(BJ)": 3.6, "rev-vdW-DF2": 2.88, "RPBE": 3.81}, {"member": "2, (*N)SiF₃, bond to *N (a back bond)", "note": "Its own record lists a doubt.", "r²SCAN+rVV10": 3.52, "HSE06-D3(BJ)": 4.16, "rev-vdW-DF2": 3.43, "RPBE": 4.24}], "agreement": {"margin": 0.03, "all methods but CCSD(T) on a cluster and RPBE and ωB97M-V on a cluster": {"on_each_member's_sign": {"agree": 3, "disagree": 0}, "on_each_pair's_order": {"agree": 3, "disagree": 0}}, "all methods": {"on_each_member's_sign": {"agree": 3, "disagree": 0}, "on_each_pair's_order": {"agree": 3, "disagree": 0}}, "HSE06-D3(BJ) against r²SCAN+rVV10": {"on_each_member's_sign": {"agree": 3, "disagree": 0}, "on_each_pair's_order": {"agree": 3, "disagree": 0}, "mean_difference": 0.64, "mean_absolute_difference_as_percent_of_the_mean_size": 18.1, "mean_absolute_difference_in_changes_between_members_as_percent_of_their_mean_size": 3.3}, "rev-vdW-DF2 against r²SCAN+rVV10": {"on_each_member's_sign": {"agree": 3, "disagree": 0}, "on_each_pair's_order": {"agree": 3, "disagree": 0}, "mean_difference": -0.103, "mean_absolute_difference_as_percent_of_the_mean_size": 2.9, "mean_absolute_difference_in_changes_between_members_as_percent_of_their_mean_size": 8.1}, "RPBE against r²SCAN+rVV10": {"on_each_member's_sign": {"agree": 3, "disagree": 0}, "on_each_pair's_order": {"agree": 3, "disagree": 0}, "mean_difference": 0.803, "mean_absolute_difference_as_percent_of_the_mean_size": 22.7, "mean_absolute_difference_in_changes_between_members_as_percent_of_their_mean_size": 12.2}}}, {"quantity": "the adsorption energy, in eV", "methods_and_checks": [{"for": ["0, (*N)₂(*NH)SiF, bond to *NH (a back bond)", "2, (*N)SiF₃, bond to *N (a back bond)"], "about": "Plane-wave PAW DFT on slabs in VASP 6.6.1, with no zero-point terms. A learned potential proposed the structures, r²SCAN+rVV10 converged them, and any other method is a single point on those. Where 17 saddles from the same search were set against experiments, mostly for small molecules on silicon and metals, r²SCAN+rVV10's energy from the gas was off by 0.38 eV on average (70% of their mean size), and too low in 16. Against seven measured activation energies of eliminations from silanes, halodisilanes and germanes in the gas, r²SCAN+rVV10 with zero-point terms was off by 0.18 eV on average (8%), and missed our mark on the changes between like reactions (0.28 eV off, or about 100% of their mean size). On those molecules ωB97M-V (7%) and CCSD(T) (5%) met our marks. The highest step of one atom's removal didn't predict the measured activation energies of eight whole etches of Si and SiO₂, and missed our mark. Three of those, all by halogens or their atoms, had a stage for which no path to a stable product was found, and the other five were off by 0.8 eV on average (about 80%). These checks, and any counts of repeated searches, are from calculations in our DFT code, another code. The quickest 26 of 28 steps that were searched afresh in both codes had the same sort of outcome, though in one a search found only a part of the path. Their r²SCAN+rVV10 barriers and other energies differed by a mean 0.018 eV (under 2%), and by at most 0.05 eV but for two reaction energies (0.13 and 0.28 eV), whose searches probably found different products. The other 2 weren't compared. RPBE has no dispersion term, so can put a state that dispersion binds, as it does a large adsorbed molecule, far too high. The methods' agreement is therefore also counted without it. A value “on a cluster” is a hybrid's on the slab, corrected to the named method on a cluster that is cut from it, and so isn't independent of that hybrid's."}, {"for": ["1, (*N)₂SiF₂, bond to *N (a back bond)"], "about": "Plane-wave PAW DFT on slabs in VASP 6.6.1, with no zero-point terms. A learned potential proposed the structures, r²SCAN+rVV10 converged them, and any other method is a single point on those. Where 17 saddles from the same search were set against experiments, mostly for small molecules on silicon and metals, r²SCAN+rVV10's energy from the gas was off by 0.38 eV on average (70% of their mean size), and too low in 16. Against seven measured activation energies of eliminations from silanes, halodisilanes and germanes in the gas, r²SCAN+rVV10 with zero-point terms was off by 0.18 eV on average (8%), and missed our mark on the changes between like reactions (0.28 eV off, or about 100% of their mean size). On those molecules ωB97M-V (7%) and CCSD(T) (5%) met our marks. The highest step of one atom's removal didn't predict the measured activation energies of eight whole etches of Si and SiO₂, and missed our mark. Three of those, all by halogens or their atoms, had a stage for which no path to a stable product was found, and the other five were off by 0.8 eV on average (about 80%). These checks, and any counts of repeated searches, are from calculations in our DFT code, another code. The quickest 26 of 28 steps that were searched afresh in both codes had the same sort of outcome, though in one a search found only a part of the path. Their r²SCAN+rVV10 barriers and other energies differed by a mean 0.018 eV (under 2%), and by at most 0.05 eV but for two reaction energies (0.13 and 0.28 eV), whose searches probably found different products. The other 2 weren't compared. RPBE has no dispersion term, so can put a state that dispersion binds, as it does a large adsorbed molecule, far too high. The methods' agreement is therefore also counted without it."}], "members": [{"member": "0, (*N)₂(*NH)SiF, bond to *NH (a back bond)", "note": "Its own record lists a doubt.", "r²SCAN+rVV10": -0.28, "CCSD(T) on a cluster": -0.18, "HSE06-D3(BJ)": -0.17, "rev-vdW-DF2": -0.2, "RPBE": 0.19, "ωB97M-V on a cluster": -0.18}, {"member": "1, (*N)₂SiF₂, bond to *N (a back bond)", "note": "Its own record lists a doubt.", "r²SCAN+rVV10": -0.25, "HSE06-D3(BJ)": -0.14, "rev-vdW-DF2": -0.16, "RPBE": 0.18}, {"member": "2, (*N)SiF₃, bond to *N (a back bond)", "note": "Its own record lists a doubt.", "r²SCAN+rVV10": -0.32, "HSE06-D3(BJ)": -0.19, "rev-vdW-DF2": -0.23, "RPBE": 0.18, "ωB97M-V on a cluster": -0.2}], "agreement": {"margin": 0.03, "all methods but CCSD(T) on a cluster and RPBE and ωB97M-V on a cluster": {"on_each_member's_sign": {"agree": 3, "disagree": 0}, "on_each_pair's_order": {"agree": 1, "disagree": 0, "too_close_to_tell": 2}}, "all methods": {"on_each_member's_sign": {"agree": 0, "disagree": 3}, "on_each_pair's_order": {"agree": 0, "disagree": 0, "too_close_to_tell": 3}}, "HSE06-D3(BJ) against r²SCAN+rVV10": {"on_each_member's_sign": {"agree": 3, "disagree": 0}, "on_each_pair's_order": {"agree": 1, "disagree": 0, "too_close_to_tell": 2}, "mean_difference": 0.117, "mean_absolute_difference_as_percent_of_the_mean_size": 41.2, "mean_absolute_difference_in_changes_between_members_as_percent_of_their_mean_size": 28.6}, "rev-vdW-DF2 against r²SCAN+rVV10": {"on_each_member's_sign": {"agree": 3, "disagree": 0}, "on_each_pair's_order": {"agree": 1, "disagree": 0, "too_close_to_tell": 2}, "mean_difference": 0.0867, "mean_absolute_difference_as_percent_of_the_mean_size": 30.6, "mean_absolute_difference_in_changes_between_members_as_percent_of_their_mean_size": 14.3}, "RPBE against r²SCAN+rVV10": {"on_each_member's_sign": {"agree": 0, "disagree": 3}, "on_each_pair's_order": {"agree": 0, "disagree": 0, "too_close_to_tell": 3}, "mean_difference": 0.467, "mean_absolute_difference_as_percent_of_the_mean_size": 164.7, "mean_absolute_difference_in_changes_between_members_as_percent_of_their_mean_size": 100.0}, "ωB97M-V on a cluster against r²SCAN+rVV10": {"on_each_member's_sign": {"agree": 2, "disagree": 0}, "on_each_pair's_order": {"agree": 0, "disagree": 0, "too_close_to_tell": 1}, "mean_difference": 0.11, "mean_absolute_difference_as_percent_of_the_mean_size": 36.7, "mean_absolute_difference_in_changes_between_members_as_percent_of_their_mean_size": 50.0}}}, {"quantity": "the reaction energy, in eV", "methods_and_checks": [{"for": ["0, (*N)₂(*NH)SiF, bond to *NH (a back bond)", "2, (*N)SiF₃, bond to *N (a back bond)"], "about": "Plane-wave PAW DFT on slabs in VASP 6.6.1, with no zero-point terms. A learned potential proposed the structures, r²SCAN+rVV10 converged them, and any other method is a single point on those. Where 17 saddles from the same search were set against experiments, mostly for small molecules on silicon and metals, r²SCAN+rVV10's energy from the gas was off by 0.38 eV on average (70% of their mean size), and too low in 16. Against seven measured activation energies of eliminations from silanes, halodisilanes and germanes in the gas, r²SCAN+rVV10 with zero-point terms was off by 0.18 eV on average (8%), and missed our mark on the changes between like reactions (0.28 eV off, or about 100% of their mean size). On those molecules ωB97M-V (7%) and CCSD(T) (5%) met our marks. The highest step of one atom's removal didn't predict the measured activation energies of eight whole etches of Si and SiO₂, and missed our mark. Three of those, all by halogens or their atoms, had a stage for which no path to a stable product was found, and the other five were off by 0.8 eV on average (about 80%). These checks, and any counts of repeated searches, are from calculations in our DFT code, another code. The quickest 26 of 28 steps that were searched afresh in both codes had the same sort of outcome, though in one a search found only a part of the path. Their r²SCAN+rVV10 barriers and other energies differed by a mean 0.018 eV (under 2%), and by at most 0.05 eV but for two reaction energies (0.13 and 0.28 eV), whose searches probably found different products. The other 2 weren't compared. RPBE has no dispersion term, so can put a state that dispersion binds, as it does a large adsorbed molecule, far too high. The methods' agreement is therefore also counted without it. A value “on a cluster” is a hybrid's on the slab, corrected to the named method on a cluster that is cut from it, and so isn't independent of that hybrid's."}, {"for": ["1, (*N)₂SiF₂, bond to *N (a back bond)"], "about": "Plane-wave PAW DFT on slabs in VASP 6.6.1, with no zero-point terms. A learned potential proposed the structures, r²SCAN+rVV10 converged them, and any other method is a single point on those. Where 17 saddles from the same search were set against experiments, mostly for small molecules on silicon and metals, r²SCAN+rVV10's energy from the gas was off by 0.38 eV on average (70% of their mean size), and too low in 16. Against seven measured activation energies of eliminations from silanes, halodisilanes and germanes in the gas, r²SCAN+rVV10 with zero-point terms was off by 0.18 eV on average (8%), and missed our mark on the changes between like reactions (0.28 eV off, or about 100% of their mean size). On those molecules ωB97M-V (7%) and CCSD(T) (5%) met our marks. The highest step of one atom's removal didn't predict the measured activation energies of eight whole etches of Si and SiO₂, and missed our mark. Three of those, all by halogens or their atoms, had a stage for which no path to a stable product was found, and the other five were off by 0.8 eV on average (about 80%). These checks, and any counts of repeated searches, are from calculations in our DFT code, another code. The quickest 26 of 28 steps that were searched afresh in both codes had the same sort of outcome, though in one a search found only a part of the path. Their r²SCAN+rVV10 barriers and other energies differed by a mean 0.018 eV (under 2%), and by at most 0.05 eV but for two reaction energies (0.13 and 0.28 eV), whose searches probably found different products. The other 2 weren't compared. RPBE has no dispersion term, so can put a state that dispersion binds, as it does a large adsorbed molecule, far too high. The methods' agreement is therefore also counted without it."}], "members": [{"member": "0, (*N)₂(*NH)SiF, bond to *NH (a back bond)", "note": "Its own record lists a doubt. It's to the lowest product found. The path's own is +2.65 eV in r²SCAN+rVV10.", "r²SCAN+rVV10": 2.31, "HSE06-D3(BJ)": 2.64, "rev-vdW-DF2": 2.45, "RPBE": 3.73}, {"member": "1, (*N)₂SiF₂, bond to *N (a back bond)", "note": "Its own record lists a doubt.", "r²SCAN+rVV10": 0.05, "HSE06-D3(BJ)": 0.43, "rev-vdW-DF2": 0.27, "RPBE": 1.58}, {"member": "2, (*N)SiF₃, bond to *N (a back bond)", "note": "Its own record lists a doubt. It's to the lowest product found. The path's own is -0.35 eV in r²SCAN+rVV10.", "r²SCAN+rVV10": -0.44, "HSE06-D3(BJ)": -0.23, "rev-vdW-DF2": -0.48, "RPBE": -0.5}], "agreement": {"margin": 0.03, "all methods but RPBE": {"on_each_member's_sign": {"agree": 3, "disagree": 0}, "on_each_pair's_order": {"agree": 3, "disagree": 0}}, "all methods": {"on_each_member's_sign": {"agree": 3, "disagree": 0}, "on_each_pair's_order": {"agree": 3, "disagree": 0}}, "HSE06-D3(BJ) against r²SCAN+rVV10": {"on_each_member's_sign": {"agree": 3, "disagree": 0}, "on_each_pair's_order": {"agree": 3, "disagree": 0}, "mean_difference": 0.307, "mean_absolute_difference_as_percent_of_the_mean_size": 32.9, "mean_absolute_difference_in_changes_between_members_as_percent_of_their_mean_size": 6.2}, "rev-vdW-DF2 against r²SCAN+rVV10": {"on_each_member's_sign": {"agree": 3, "disagree": 0}, "on_each_pair's_order": {"agree": 3, "disagree": 0}, "mean_difference": 0.107, "mean_absolute_difference_as_percent_of_the_mean_size": 14.3, "mean_absolute_difference_in_changes_between_members_as_percent_of_their_mean_size": 9.5}, "RPBE against r²SCAN+rVV10": {"on_each_member's_sign": {"agree": 3, "disagree": 0}, "on_each_pair's_order": {"agree": 3, "disagree": 0}, "mean_difference": 0.963, "mean_absolute_difference_as_percent_of_the_mean_size": 107.5, "mean_absolute_difference_in_changes_between_members_as_percent_of_their_mean_size": 57.8}}}]}